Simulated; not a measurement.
{"formula": "RbBaUSe4", "space_group": "I4mm", "property": "effective masses", "method": {"name": "r²SCAN+rVV10 without spin–orbit coupling or phonons, as the bare bands' conductivity masses, averaged over each edge's carriers at 300 K", "program": "The DFT code and BoltzTraP2 26.3.1"}, "notes": ["A carrier's mass is the harmonic mean over directions.", "The distance to the next band is the least at one k-point, among the states within 0.1 eV of the edge.", "The moments are held in their order, which a real crystal may have lost at 300 K. Another order, even of nearly the same energy, can halve or double a heavy mass.", "In reality an actinide's 5f bands are much changed by spin–orbit coupling and by correlation, which are left out, so the figures for any edge that is made of them are only a rough guide.", "The remaining notes are on the crystal's structure and ground state.", "A partly filled 5f shell has several states in r²SCAN, and a calculation can end in one that is up to 0.1 eV per atom above the lowest, with another gap and another ranking of the magnetic orders.", "The ground state's moments on uranium are the spins alone, without the orbital moments that spin–orbit coupling brings. The real moments on uranium, and their order, may be quite different, or they may vanish.", "r²SCAN puts the filled 5f levels of uranium too high and the empty ones too low, so the real gap may be much wider than r²SCAN's.", "With spin–orbit coupling a gap in r²SCAN+rVV10 is usually too narrow, so it needn't be nearer the real one than the gap without.", "r²SCAN+rVV10 can choose the wrong magnetic order, or give one to a crystal that really has none."], "caution": "Some of these results are doubtful; see the notes after them.", "structure": {"cell": {"a": 5.409, "c": 16.51}, "sites": [["Rb", "2a", 0, 0, 0], ["Ba", "2a", 0, 0, 0.281], ["U", "2a", 0, 0, 0.6383], ["Se", "2a", 0, 0, 0.4773], ["Se", "2a", 0, 0, 0.802], ["Se", "4b", 0, 0.5, 0.1471]], "relaxed_in": "r²SCAN+rVV10", "starting_structure": "a calculated one from the Alexandria database"}, "values": {"electron_mass_mₑ": 3.7, "electron_masses_by_direction_mₑ": {"in the ab plane": 2.5, "along c": 43}, "electron_density_of_states_mass_mₑ": 6.3, "effective_density_of_conduction_states_at_300_K_per_cm3": 4e+20, "distance_to_the_next_conduction_band_of_its_spin_eV": 0.0, "hole_mass_mₑ": 0.75, "hole_masses_by_direction_mₑ": {"in the ab plane": 0.99, "along c": 0.5}, "hole_density_of_states_mass_mₑ": 1.2, "effective_density_of_valence_states_at_300_K_per_cm3": 3.5e+19, "distance_to_the_next_valence_band_of_its_spin_eV": 0.17}, "ground_state": {"method": "r²SCAN+rVV10", "program": "dft", "energy_above_hull_meV_per_atom": 39, "magnetic_order": "antiferromagnetic"}, "notes_on_the_results": {"notes": ["The gap of these bands, 0.89 eV, is well under HSE06's, 1.55, so their edges may be other states than the real ones, or have other shapes.", "The magnetic cell is twice as large as the crystal's primitive cell. That folds the bands, so the next band can be the same one, brought from another wavevector."], "on_the_method": {"known_error": "We have no test on magnets or on bands as narrow as its electrons', whose masses depend strongly on the functional, and whose real carriers often hop as small polarons."}}, "run_times": {"this_property": ["r²SCAN+rVV10 single point with band energies, 6 runs (14 atoms, 128 k-points, spin-polarised): from 63 s (bands at 27 k-points) to 3.2 min (bands at 320 k-points) on 16 vCPUs (Intel Xeon), summing to 13 min.", "BoltzTraP2, band interpolation and Boltzmann transport (14 atoms, 16 bands, 464 irreducible k-points): 17 s on 4 vCPUs (Intel Xeon).", "Together these used 3.4 vCPU-hours."]}}